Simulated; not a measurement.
{"title": "Electromigration barriers: the Al adatom on RhAl(211)", "crystal": {"formula": "RhAl", "structure": "CsCl type", "space group": "Pm-3m (221)", "r²SCAN conventional cell's edges in Å, and its angles": [2.978, 2.978, 2.978, 90.0, 90.0, 90.0]}, "face": "An ideal cut, bare and relaxed, with no search for a reconstruction or segregation. It has Al and Rh outermost.", "method": "Plane-wave PAW DFT, in a periodic slab of 64 atoms, 8.4 Å thick, with its lowest layers held, about 15 Å of vacuum and a dipole correction, at the perfect crystal's lattice at 0 K, with no spin–orbit coupling or zero-point energy. The learned potential PET-MAD proposed the starting structures, and gives none of the values. Structures and vibrations are r²SCAN's, without spin, with 0.25 eV of Gaussian smearing and k-points about 0.21 Å⁻¹ apart. Energies are single points on an interpolated mesh that is twice as fine, extrapolated from 0.15 eV of smearing to none, each with a search for lower electronic and magnetic states at 0.32 Å⁻¹. PBEsol and RPBE take those structures, scaled to their own volumes of the crystal. The smooth cutoff's middle is 450 eV in r²SCAN and 360 eV in the others.", "lab_check": "This method missed its lab check. The main method differed from 11 measured barriers of a metal's own adatom, on faces of Al, Cu, Ir, Rh and W, by 22% on average (9 too high), and gave no value for 1 more. Our limit for passing is 20%. Vacancies, formation energies and compounds' faces are unchecked.", "our_tests": "In r²SCAN, on pure metals, larger slabs moved 47 defects' easiest barriers on average by 5% of their mean size (0.29 eV at most, and 8 by over 10%), their formation energies by 10% (0.22 eV, and 22), and 39 activation energies by 4% (0.28 eV, and 7). Denser k-points moved barriers and activation energies by under 1% on average, and δD's prefactor by up to twofold. Compounds' faces weren't tested so. A search can miss a lower form or route. ", "about": "As this defect travels it carries 1 Al atom with it. A migration barrier is the highest saddle of the lowest route found on which the defect advances without end, over the lowest form that has the same atoms, which needn't lie on that route. How much it carries depends on its number too, so the activation energy adds its formation energy, with atoms taken from or given to the bulk. That is an effective energy at 300 °C, with the chemical potentials that the bulk's single defects set at the exact composition. δD is its number per area in equilibrium, with its vibrations' entropy, times its diffusion coefficient and an atom's volume, on a terrace with no steps or thermal expansion. Neither δD nor the activation energy is given where it forms for under 0.15 eV in this slab, since a face with so cheap a defect wouldn't stay as it was cut. Rates are from classical harmonic transition-state theory, with the forms in equilibrium with each other, and are poor for barriers under about 0.15 eV. All methods use r²SCAN's vibrations of all the free atoms, in which any mode under 0.8 THz counts as that, but for a saddle's unstable one. Diffusion is that of a walk on the listed hops. A hop with no prefactor of its own takes that of r²SCAN's limiting one, and a form with no vibrations of its own takes the entropy of r²SCAN's lowest. The walk's count of parallel paths can be threefold off. The temperatures stand for a working chip, an accelerated test and the hottest step in making its wiring, at zero pressure. The current's force isn't calculated here. Lengths are in Å, volumes in Å³, charges in e and moments in μB. Bader charges are rough, and are left out where the program found their basins unstable.", "search": {"about": "The potential tried the extra atom's hops, alone and in exchange with a neighbour. The defect could have at most two further misplaced atoms or empty sites, within about 5 Å, and no deeper than 1.6 Å. That width left out its displaced neighbours. It sought no saddle over 7 eV. r²SCAN screened the likely hops by single points, and refined the lowest routes by climbing-image elastic bands.", "on the potential": {"forms": 4, "elastic bands": 28}, "in r²SCAN": {"single points": 4, "relaxations": 2, "elastic bands": 4}}, "effective formation energy of its lowest form, eV": {"PBEsol": 0.09, "RPBE": 0.2}, "supercell": [[8.4246, -5.159, 0.0], [8.4246, 5.159, 0.0], [0.0, 0.0, 24.0]], "top layers of the clean face, in r²SCAN": {"Al": {"mean Bader charge": 1.79}, "Rh": {"mean Bader charge": -1.98}}, "forms, with energies over each method's lowest": [{"form": 1, "energy, eV": {"r²SCAN": 0.0, "PBEsol": 0.0, "RPBE": 0.0}, "in r²SCAN": {"parts": [{"part": "Al adatom", "height over the top": 1.09, "straight beneath": "Al, 7.1 down", "neighbours": {"Rh": "2 at 2.41, 1 at 2.55", "Al": "1 at 2.64"}, "Bader charge": 1.38}], "structure": {"elements, in order": "Al12Rh12Al21Rh20", "positions": [[2.1061, 0.8598, 6.5], [8.4246, -2.5795, 7.716], [10.5307, -0.8598, 8.932], [6.3184, 0.8598, 6.5], [4.2123, 2.5795, 7.716], [14.743, -0.8598, 8.932], [10.5307, 0.8598, 6.5], [8.4246, 2.5795, 7.716], [2.1061, -0.8598, 8.932], [14.743, 0.8598, 6.5], [4.2123, -2.5795, 7.716], [6.3184, -0.8598, 8.932], [10.5307, -1.7197, 6.5], [0.0, 0.0, 7.716], [10.5307, -3.4393, 8.932], [6.3184, 3.4393, 6.5], [4.2123, 0.0, 7.716], [6.3184, 1.7197, 8.932], [10.5307, 3.4393, 6.5], [8.4246, 0.0, 7.716], [10.5307, 1.7197, 8.932], [6.3184, -1.7197, 6.5], [12.6369, 0.0, 7.716], [6.3184, -3.4393, 8.932], [8.4236, -4.3353, 10.1071], [10.5307, -2.6252, 11.3523], [8.4124, -0.9172, 12.5642], [2.1061, 0.7658, 13.9153], [8.3802, -2.6632, 14.9356], [4.2133, 0.8237, 10.1071], [6.3166, 2.5455, 11.3937], [12.649, -0.9172, 12.5643], [6.3042, 0.776, 13.9062], [4.2566, 2.4958, 14.9355], [8.4227, 0.8245, 10.1061], [10.5308, 2.5481, 11.3774], [8.425, 4.2541, 12.5753], [10.5306, 0.8449, 13.8022], [8.4656, 2.4941, 14.9512], [12.6388, 0.8245, 10.1061], [6.3203, -2.6135, 11.3937], [4.2119, -0.9049, 12.5753], [14.7572, 0.7759, 13.9064], [12.5959, 2.4941, 14.9512], [2.106, 4.5422, 16.0001], [8.4211, -1.7538, 10.1547], [2.1061, -0.0217, 11.338], [8.4397, -3.4918, 12.5356], [10.5306, -1.835, 13.7652], [8.4254, 5.083, 14.8613], [12.6403, -1.7538, 10.1547], [6.3125, -0.023, 11.347], [4.1971, 1.6672, 12.5356], [6.3243, 3.3316, 13.7863], [4.2115, -0.076, 14.8611], [8.4221, 3.403, 10.1594], [10.5308, -0.0388, 11.3453], [8.4171, 1.6442, 12.5394], [10.5307, 3.3519, 13.7558], [8.454, -0.1161, 14.8951], [4.2148, -1.7559, 10.1594], [14.7489, -0.023, 11.3471], [12.6444, 1.6441, 12.5394], [6.3125, -1.8274, 13.7862], [12.6073, -0.116, 14.895]]}}}], "hops, with energies likewise": [{"hop": 1, "from form": 1, "to form": 1, "moves": ["Al goes 4.21 Å"], "saddle, eV": {"r²SCAN": 1.4, "PBEsol": 1.45, "RPBE": 1.2}, "r²SCAN Vineyard prefactor from form 1, THz": 17.0}, {"hop": 2, "from form": 1, "to form": 1, "moves": ["Al goes 5.16 Å"], "saddle, eV": {"r²SCAN": 1.46, "PBEsol": 1.47, "RPBE": 1.27}, "r²SCAN Vineyard prefactor from form 1, THz": 18.0}], "directions": {"along [01-1]": {"the hops in one period of r²SCAN's route, each in some orientation and sense": [1], "limiting hop": {"r²SCAN": 1, "PBEsol": 1, "RPBE": 1}, "migration barrier, eV": {"r²SCAN": 1.4, "PBEsol": 1.45, "RPBE": 1.2, "spread": "0.25 eV, or 19% of their mean size"}, "activation energy, with its formation, eV": {"RPBE": 1.39}, "rates": {"r²SCAN unstable mode, i THz": 0.6, "r²SCAN Vineyard prefactor from form 1, in the fixed cell, THz": 17.0, "log10 of the passages over one such saddle each way, per second, over the number of defects in the lowest form": {"100 °C": {"r²SCAN": -5.6, "PBEsol": -6.3, "RPBE": -2.9, "spread": 3.4}, "300 °C": {"r²SCAN": 1.0, "PBEsol": 0.5, "RPBE": 2.7, "spread": 2.2}, "400 °C": {"r²SCAN": 2.8, "PBEsol": 2.4, "RPBE": 4.3, "spread": 1.9}}}, "log10 of the defect's own diffusion coefficient at 300 °C, in cm²/s": {"r²SCAN": -13.8, "PBEsol": -14.3, "RPBE": -12.0}, "log10 of δD, in cm³/s": {"100 °C": {"RPBE": -29.0, "spread": 0.0}, "300 °C": {"RPBE": -22.4, "spread": 0.0}, "400 °C": {"RPBE": -20.6, "spread": 0.0}}, "limiting saddle, in r²SCAN": {"moving atoms": [{"element": "Al", "off the straight line": 1.49, "neighbours": {"Rh": "1 at 2.25", "Al": "1 at 3.00, 1 at 3.74"}, "Bader charge": 0.82}], "structure": {"elements, in order": "Al12Rh12Al21Rh20", "positions": [[2.1061, 0.8598, 6.5], [8.4246, -2.5795, 7.716], [10.5307, -0.8598, 8.932], [6.3184, 0.8598, 6.5], [4.2123, 2.5795, 7.716], [14.743, -0.8598, 8.932], [10.5307, 0.8598, 6.5], [8.4246, 2.5795, 7.716], [2.1061, -0.8598, 8.932], [14.743, 0.8598, 6.5], [4.2123, -2.5795, 7.716], [6.3184, -0.8598, 8.932], [10.5307, -1.7197, 6.5], [0.0, 0.0, 7.716], [10.5307, -3.4393, 8.932], [6.3184, 3.4393, 6.5], [4.2123, 0.0, 7.716], [6.3184, 1.7197, 8.932], [10.5307, 3.4393, 6.5], [8.4246, 0.0, 7.716], [10.5307, 1.7197, 8.932], [6.3184, -1.7197, 6.5], [12.6369, 0.0, 7.716], [6.3184, -3.4393, 8.932], [8.4239, -4.3332, 10.1055], [10.5258, -2.6149, 11.3838], [8.4228, -0.8995, 12.5694], [2.1086, 0.7833, 13.8901], [8.4174, -2.6329, 14.9135], [4.2123, 0.8198, 10.1035], [6.3235, 2.5441, 11.3838], [12.637, -0.9307, 12.5215], [6.3162, 0.7834, 13.8901], [4.2124, 2.5198, 14.9102], [8.4254, 0.8258, 10.1055], [10.5348, 2.5435, 11.3932], [8.4266, 4.2595, 12.5695], [10.5142, 0.7828, 13.9089], [8.432, 2.5261, 14.9135], [12.6369, 0.8268, 10.1094], [6.3145, -2.6154, 11.3931], [4.2124, -0.904, 12.5764], [14.7599, 0.7829, 13.9088], [12.6371, 2.5421, 14.9383], [4.2115, 5.5836, 17.0601], [8.4234, -1.7524, 10.1539], [2.1075, -0.0247, 11.3398], [8.4248, -3.4922, 12.5254], [10.5327, -1.8146, 13.7732], [8.4389, 5.092, 14.8547], [12.6369, -1.7586, 10.14], [6.3172, -0.0247, 11.3398], [4.2124, 1.6646, 12.5184], [6.3168, 3.3444, 13.7732], [4.2124, -0.055, 14.8532], [8.4258, 3.4066, 10.1539], [10.5317, -0.0269, 11.3422], [8.4245, 1.6668, 12.5254], [10.5312, 3.3395, 13.781], [8.4105, -0.067, 14.8547], [4.2123, -1.76, 10.1635], [14.7422, -0.0269, 11.3422], [12.637, 1.6401, 12.5597], [6.3182, -1.8195, 13.781], [12.6372, -0.101, 14.8773]]}}}, "across [01-1]": {"the hops in one period of r²SCAN's route, each in some orientation and sense": [2], "limiting hop": {"r²SCAN": 2, "PBEsol": 2, "RPBE": 2}, "migration barrier, eV": {"r²SCAN": 1.46, "PBEsol": 1.47, "RPBE": 1.27, "spread": "0.20 eV, or 14% of their mean size"}, "activation energy, with its formation, eV": {"RPBE": 1.47}, "rates": {"r²SCAN unstable mode, i THz": 3.6, "r²SCAN Vineyard prefactor from form 1, in the fixed cell, THz": 18.0, "log10 of the passages over one such saddle each way, per second, over the number of defects in the lowest form": {"100 °C": {"r²SCAN": -6.5, "PBEsol": -6.6, "RPBE": -3.9, "spread": 2.7}, "300 °C": {"r²SCAN": 0.4, "PBEsol": 0.4, "RPBE": 2.1, "spread": 1.7}, "400 °C": {"r²SCAN": 2.3, "PBEsol": 2.3, "RPBE": 3.7, "spread": 1.4}}}, "log10 of the defect's own diffusion coefficient at 300 °C, in cm²/s": {"r²SCAN": -14.2, "PBEsol": -14.2, "RPBE": -12.5}, "log10 of δD, in cm³/s": {"100 °C": {"RPBE": -29.8, "spread": 0.0}, "300 °C": {"RPBE": -22.9, "spread": 0.0}, "400 °C": {"RPBE": -21.0, "spread": 0.0}}, "limiting saddle, in r²SCAN": {"moving atoms": [{"element": "Al", "off the straight line": 0.11, "neighbours": {"Rh": "1 at 2.47", "Al": "2 at 2.58, 1 at 2.94"}, "Bader charge": 0.41}], "structure": {"elements, in order": "Al12Rh12Al21Rh20", "positions": [[2.1061, 0.8598, 6.5], [8.4246, -2.5795, 7.716], [10.5307, -0.8598, 8.932], [6.3184, 0.8598, 6.5], [4.2123, 2.5795, 7.716], [14.743, -0.8598, 8.932], [10.5307, 0.8598, 6.5], [8.4246, 2.5795, 7.716], [2.1061, -0.8598, 8.932], [14.743, 0.8598, 6.5], [4.2123, -2.5795, 7.716], [6.3184, -0.8598, 8.932], [10.5307, -1.7197, 6.5], [0.0, 0.0, 7.716], [10.5307, -3.4393, 8.932], [6.3184, 3.4393, 6.5], [4.2123, 0.0, 7.716], [6.3184, 1.7197, 8.932], [10.5307, 3.4393, 6.5], [8.4246, 0.0, 7.716], [10.5307, 1.7197, 8.932], [6.3184, -1.7197, 6.5], [12.6369, 0.0, 7.716], [6.3184, -3.4393, 8.932], [8.4221, -4.3338, 10.1109], [10.5308, -2.6194, 11.3601], [8.4193, -0.9149, 12.5738], [2.1062, 0.7608, 13.8916], [8.2391, -2.6938, 14.9471], [4.2148, 0.8252, 10.1109], [6.3192, 2.539, 11.3864], [12.6422, -0.9149, 12.5738], [6.339, 0.745, 13.9172], [4.3978, 2.4652, 14.9471], [8.4227, 0.8215, 10.1066], [10.5308, 2.5396, 11.3853], [8.4439, 4.263, 12.5831], [10.5308, 0.7683, 13.8543], [8.4319, 2.502, 14.9235], [12.6388, 0.8215, 10.1066], [6.3177, -2.62, 11.3864], [4.193, -0.896, 12.5831], [14.7225, 0.745, 13.9172], [12.6297, 2.502, 14.9235], [2.1062, 2.6822, 16.1112], [8.4207, -1.7554, 10.154], [2.1062, -0.0264, 11.3422], [8.4251, -3.4936, 12.5386], [10.5307, -1.825, 13.7332], [8.4379, 5.0783, 14.8907], [12.6408, -1.7554, 10.154], [6.3142, -0.0294, 11.3452], [4.2118, 1.6654, 12.5386], [6.3606, 3.3358, 13.7688], [4.1991, -0.0807, 14.8907], [8.4256, 3.402, 10.1628], [10.5308, -0.0264, 11.3237], [8.4253, 1.643, 12.5365], [10.5307, 3.3104, 13.7795], [8.4663, -0.1278, 14.8788], [4.2113, -1.757, 10.1628], [14.7473, -0.0294, 11.3452], [12.6362, 1.643, 12.5365], [6.2763, -1.8232, 13.7688], [12.5953, -0.1278, 14.8787]]}}}}, "for reference, copper's adatom on (111), calculated alike": {"migration barrier, eV": {"r²SCAN": 0.05, "PBEsol": 0.05, "RPBE": 0.05}, "activation energy, with its formation, eV": {"r²SCAN": 0.94, "PBEsol": 0.99, "RPBE": 0.75}}, "doubts": ["In r²SCAN the Rh vacancy on (211) forms for under 0.15 eV, so in equilibrium this face wouldn't stay as it was cut.", "Some of these results are doubtful; see the notes after them."], "notes_on_the_results": {"doubts": ["In r²SCAN the Al adatom on (211) forms for under 0.15 eV, so in equilibrium this face wouldn't stay as it was cut."]}, "run_times": ["r²SCAN relaxation of the crystal, and its stresses in each functional, in the DFT code (2 atoms): 15 s on 16 vCPUs (AMD EPYC).", "r²SCAN relaxation of the clean face in the DFT code (16 atoms): 15 s on 16 vCPUs (AMD EPYC).", "r²SCAN relaxation, 3 runs (64 to 65 atoms): 11 to 22 s each on one H100.", "r²SCAN single point, with a search for lower electronic states, in the DFT code, 4 runs (64 to 65 atoms): 17 to 22 s each on one H100.", "PBEsol single point, with a search for lower electronic states, in the DFT code, 4 runs (64 to 65 atoms): 12 to 20 s each on one H100.", "RPBE single point, with a search for lower electronic states, in the DFT code, 4 runs (64 to 65 atoms): 12 to 23 s each on one H100.", "r²SCAN vibrations in the DFT code (64 atoms): 55 s on one H100.", "search for forms and paths on a learned potential (65 atoms): 296 s on 16 vCPUs (Intel Xeon).", "r²SCAN single points on proposed structures in the DFT code (65 atoms): 11 s on one H100.", "r²SCAN climbing-image elastic band in the DFT code, 4 runs (65 atoms): 26 to 33 s each on one H100.", "r²SCAN vibrations, for some of the atoms, in the DFT code, 6 runs (65 atoms): 69 to 89 s each on one H100."]}